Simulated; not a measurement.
{"formula": "CaWO4", "space_group": "I4_1/a", "property": "the gap and the moments in HISS, a hybrid with two range separations", "method": {"name": "a middle-range hybrid, starting from the crystal as relaxed in r²SCAN", "program": "dft", "run_in": "HISS", "in_general": "HISS has exact exchange only at middle range (Lucero et al., 2012). Spin–orbit coupling and zero-point motion are left out. Allowing for those, in our tests it usually beat HSE06 in main-group semiconductors above 1.5 eV (tetrahedral ones mostly within 0.3), copper and silver halides, and wide-gap ionic crystals, though there it stays too narrow. Narrower gaps were too wide, and transition-metal oxides' by up to 3 eV. The DFT code gives the levels and the moments, and our own scripts find the band edges among them.", "caveats": ["The authors of HISS fitted its three parameters partly to the band gaps of a small set of solids, and this crystal may have been among them."]}, "notes": ["The DFT code calculated the crystal as relaxed in r²SCAN, with no atom moved, in HISS, which has exact exchange only at middle range, on PBE: at most 36%, where two electrons are 0.8 Å apart, and none where they meet or are far apart."], "structure": {"origin_choice": 2, "cell": {"a": 5.241, "c": 11.345}, "sites": [["Ca", "4a", 0, 0.25, 0.125], ["W", "4b", 0, 0.25, 0.625], ["O", "16f", 0.1539, 0.0086, 0.7109]], "relaxed_in": "r²SCAN", "starting_structure": "a measured one from the Crystallography Open Database"}, "values": {"band_gap_by_HISS_in_eV": 6.48, "excess_of_the_least_direct_gap_over_the_band_gap_by_HISS_in_eV": 0}, "notes_on_the_results": {"notes": ["Band gap (HISS): 6.48 eV, direct, at Γ. r²SCAN's own gap is 4.60 eV, and direct."]}, "run_times": {"this_calculation": ["HISS single point with band energies (12 atoms, 32 k-points, bands at 3 k-points): 18 s on 16 vCPUs (AMD EPYC)."]}}